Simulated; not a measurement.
{"formula": "BeTe", "space_group": "P4_2/mnm", "property": "spin–orbit splittings at the band edges", "method": {"name": "r²SCAN with spin–orbit coupling", "program": "dft", "known_error": "In our tests on 11 semiconductors with no atom heavier than tellurium, r²SCAN's split-off energies were typically 5% under the measured ones (in Carrier and Wei, arXiv:cond-mat/0403409), while its gaps are usually too narrow, and its spin splittings have had only one test against measurement (Sakano et al., arXiv:1205.3005)."}, "notes": ["The bands, and so the gap, were made self-consistent with spin–orbit coupling, with no atom moved.", "The crystal has an inversion, which with time reversal keeps every level twofold, so no band's spins are split.", "Coordinates of k are in the reciprocal axes of the conventional cell.", "The remaining notes are on the crystal's structure and ground state.", "The gap in r²SCAN is typically 20 to 30% too narrow, by our tests.", "With spin–orbit coupling a gap in r²SCAN is usually too narrow, so it needn't be nearer the real one than the gap without."], "values": {"r²SCAN_gap_without_the_coupling_eV": 2.31, "r²SCAN_gap_with_the_coupling_eV": 2.03, "valence_top_at": "Γ", "conduction_bottom_at": "near k = (0, 0, 0.29)", "valence_spin_splitting_meV": 0, "valence_spin_splitting_coefficient_α_eV_Å": 0, "conduction_spin_splitting_meV": 0, "conduction_spin_splitting_coefficient_α_eV_Å": 0}, "measured": ["Measured on BeTe (zincblende, F-43m): band gap 2.7 eV.", "Measured on BeTe (zinc blende, F-43m): band gap 2.8 eV (300 K, indirect, optical reflection).", "Measured on BeTe (F-43m): band gap 2.8 eV."], "structure": {"cell": {"a": 6.883, "c": 4.013}, "sites": [["Be", "4f", 0.1694, 0.1694, 0], ["Te", "4g", 0.1902, 0.8098, 0]], "relaxed_in": "r²SCAN", "starting_structure": "a calculated one from the Alexandria database"}, "ground_state": {"method": "r²SCAN", "program": "dft", "energy_above_hull_meV_per_atom": 70, "magnetic_order": "none"}, "notes_on_the_results": {"notes": ["Without the coupling, neither edge is a threefold level that lies clear of the other bands, so no split-off energy is given.", "The remaining notes are on the crystal's structure and ground state.", "The crystal lies 70 meV per atom above another structure of this formula, one from the Materials Project in space group F-43m."]}, "run_times": {"this_property": ["r²SCAN+SOC single point with band energies (8 atoms, 48 k-points, with a search for the band edges over many further k-points): 7 s on 16 vCPUs (AMD EPYC)."]}}